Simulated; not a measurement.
{"formula": "ZrAu2", "space_group": "I4/mmm", "property": "relaxed structure and ground state", "method": {"name": "RPBE", "program": "dft", "in_general": "The crystal is relaxed with density functional theory in a plane-wave PAW code, using RPBE, a GGA functional, with spin. DFT starts from a learned potential's guess (PET-MAD or PET-OMat) where that lies near the starting structure, and from the starting structure too where the guess goes far. A few collinear magnetic orders are tried wherever a moment survives, and the relaxation keeps the starting symmetry unless such an order lowers it. All this is at 0 K, for perfectly ordered crystals, without zero-point energy, spin–orbit coupling, a Hubbard U or long-range dispersion forces."}, "structure": {"cell": {"a": 3.624, "c": 8.913}, "sites": [["Zr", "2a", 0, 0, 0], ["Au", "4e", 0, 0, 0.3324]], "relaxed_in": "RPBE", "starting_structure": "a calculated one from the Materials Project", "before_relaxation": {"space_group": "I4/mmm", "cell": {"a": 3.57, "c": 8.831}, "sites": [["Zr", "2a", 0, 0, 0], ["Au", "4e", 0, 0, 0.3317]]}}, "values": {"volume_Å3_per_atom": 19.51, "density_g_per_cm3": 13.76, "formation_energy_eV_per_atom": -0.583, "band_gap_eV": 0.0, "magnetic_order": "antiferromagnetic", "net_spin_moment_μB_per_formula_unit": 0.0, "largest_atomic_spin_moment_μB": 0.16}, "notes_on_the_results": {"notes": ["Relaxed ZrAu₂: space group I4/mmm, 3 atoms in the primitive cell, 19.51 Å³ per atom, 13.76 g/cm³", "Neighbours: Zr has 10 Au (2 at 2.96 and 8 at 2.97 Å) and 4 Zr at 3.62 Å. Au has 5 Au (4 at 2.95 and 1 at 2.99 Å) and 5 Zr (1 at 2.96 and 4 at 2.97 Å).", "Formation energy: −0.583 eV per atom, from hcp Zr (space group P6_3/mmc) and fcc Au (space group Fm-3m).", "Magnetism: undecided, since the lowest states are too close to rank with confidence. The results here are for one of them, which is antiferromagnetic, with no net moment. Spins are parallel out to 5.13 Å, and opposed in all of the Zr–Zr pairs at 5.14 Å and in 4/5 at 7.26 Å. The spins form alternating (001) layers, 4.5 Å apart. The moments within atomic spheres, whose radii are about 0.4 of each atom's shortest bond and so grow with it, are Zr ±0.16 μB. A first search missed these moments, which only some starts reach. DFT often gives such a metal moments that the real one lacks, so these may not be real.", "This is the lowest state found from six collinear starts. On the structure relaxed from parallel spins, rougher runs with fewer k-points give the states these energies in meV per Zr, by the share of Zr–Zr pairs that are opposed: this order (none at 5.13 Å and all at 5.14 Å), −5.8; parallel (0.1 μB on Zr), −4.2; no moments, 0. With the full k-points, and relaxed only where that promised a gain, this state lies 1.7 meV per Zr below parallel spins. Relaxing this order promised next to no gain, so its structure is the one to which the parallel start relaxed.", "Band gap (RPBE): none, so it is a metal. The density of states at the Fermi level, averaged over about 0.1 eV, is 0.44 per eV per atom."]}, "run_times": {"this_calculation": ["RPBE single point, 10 runs: from 3 s (3 atoms, 512 k-points, spin-polarised, light settings) to 41 s (6 atoms, 1,944 k-points, spin-polarised) on 4 vCPUs (AMD EPYC), summing to 96 s.", "RPBE relaxation, 2 runs (3 atoms): 5 s (600 k-points, 5 steps) and 11 s (3,888 k-points, 4 steps) on 4 vCPUs (AMD EPYC).", "RPBE relaxation (3 atoms, 3,888 k-points, spin-polarised, 4 steps): 11 s on 16 vCPUs (Intel Xeon).", "RPBE single point with band energies (6 atoms, 1,944 k-points, bands at 178 k-points, spin-polarised): 9 s on 16 vCPUs (AMD EPYC).", "Together these used 13 vCPU-minutes."]}}